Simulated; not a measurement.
{"formula": "ZrTaCr4", "space_group": "F-43m", "property": "plasma frequency and Fermi velocity", "method": {"name": "r²SCAN", "program": "The DFT code and BoltzTraP2 26.3.1", "known_error": "In our tests on 28 metals, its plasma frequencies missed the measured ones by 13% in the median and were mostly too high, most of all in the magnets Fe and FeSn, at 1.7 and 2.6 times the measured."}, "notes": ["BoltzTraP2 interpolated the bands from 84 irreducible k-points. The sums over the Fermi surface are at 300 K, without spin–orbit coupling. The plasma frequency is Drude's, unscreened. All electrons are taken to have one mean free path λ, which isn't calculated. Correlations that make electrons heavier are left out.", "The remaining notes are on the crystal's structure and ground state.", "r²SCAN puts the magnetic metals Cr, Fe and Co too low in energy beside many of their compounds, so one that has been made can seem unstable, most of all where that element is among its competing phases."], "structure": {"cell": {"a": 6.998}, "sites": [["Zr", "4a", 0, 0, 0], ["Ta", "4c", 0.25, 0.25, 0.25], ["Cr", "16e", 0.6247, 0.6247, 0.6247]], "relaxed_in": "r²SCAN", "starting_structure": "a calculated one from the Alexandria database"}, "values": {"plasma_frequency_eV": 4.45, "rms_fermi_velocity_1e5_m_per_s": 4.5, "resistivity_times_mean_free_path_1e-16_ohm_m2": 11.5}, "ground_state": {"method": "r²SCAN", "program": "dft", "energy_above_hull_meV_per_atom": 122, "magnetic_order": "none"}, "notes_on_the_results": {"notes": ["On their own k-mesh, these sums have 0.53 states per eV and atom at the Fermi level."]}, "run_times": {"this_property": ["r²SCAN single point with band energies, 3 runs (6 atoms, 8×8×8 k-mesh): from 8 s (bands at 45 k-points) to 23 s (bands at 320 k-points) on 4 vCPUs (AMD EPYC), summing to 43 s.", "BoltzTraP2, band interpolation and Boltzmann transport, 2 runs (6 atoms, 8 bands): 8 s (45 irreducible k-points) and 8 s (84 irreducible k-points) on 4 vCPUs (AMD EPYC).", "Together these used 3.9 vCPU-minutes."]}}